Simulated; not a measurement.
{"formula": "Mn3B7O13F", "space_group": "R3c", "property": "lattice thermal conductivity", "of": {"temperature_K": 300}, "method": {"name": "the phonons' Boltzmann equation with three-phonon, four-phonon and isotope scattering but none by spins, and wave-like tunnelling between branches, on forces from r²SCAN+U", "program": "The DFT code, phono3py 4.13 and FourPhonon 1.3, with our own scripts for the force constants", "known_error": "In our test of r²SCAN near 300 K on 44 crystals that are bonded in three dimensions, it lay typically 13% above single crystals' measured values and 50% above polycrystals', and one in ten was off by a factor of 2. None of those was a metal or a magnet, or held hydrogen."}, "notes": ["The crystal is taken as perfectly ordered, and any mixing of its elements on one kind of site, as in a solid solution, would usually lower the conductivity, and greatly if their masses differ widely.", "The conductivity is a mean over directions, for the perfect lattice as it is at 0 K, whether or not that survives to this temperature.", "The force constants were fitted to the forces in 48 randomly displaced supercells, with Born charges found by perturbation theory with PBEsol+U, on the crystal as relaxed in that, with a U of 3.9 eV on Mn.", "The strongest bonds set the cubic forces' share, which says little of a loosely held atom.", "The carriers' medians are weighted by the heat that each mode carries, and that of the free path needn't be the product of the other two. These medians follow whichever modes still carry the heat, so more scattering can raise them.", "Branches are counted from the lowest at each wavevector.", "The phonons' mesh has 225 wavevectors, and a listed mode's share of the heat is that of all its equivalent wavevectors together. The modes nearest Γ also stand for the longer waves that the mesh misses, so their shares, and those of the lowest frequencies, depend on the mesh.", "Tunnelling between branches is in the conductivity, and is left out of the shares of the heat and of the medians.", "The heat capacity and the diffusivity too are the vibrations' alone.", "Wavevectors q are in the reciprocal axes of the conventional cell.", "The remaining notes are on the crystal's structure and ground state.", "In our tests on oxides of divalent Mn or Ni, the gap in r²SCAN with a U was mostly too narrow, by up to 1.8 eV.", "r²SCAN+U can choose the wrong magnetic order, or give one to a crystal that really has none."], "caution": "The crystal's structure or ground state is in some doubt; see the notes after the results.", "structure": {"cell": {"a": 8.627, "c": 21.393}, "sites": [["Mn", "18b", 0.0559, 0.527, 0], ["B", "6a", 0, 0, 0.112], ["B", "18b", 0.0057, 0.4995, 0.2595], ["B", "18b", 0.0996, 0.2028, 0.4809], ["O", "6a", 0, 0, 0.4966], ["O", "18b", 0.0008, 0.1588, 0.6145], ["O", "18b", 0.0242, 0.2274, 0.9239], ["O", "18b", 0.0265, 0.4462, 0.6977], ["O", "18b", 0.0729, 0.3771, 0.1379], ["F", "6a", 0, 0, 0.3026]], "relaxed_in": "r²SCAN+U (U = 1.7 eV on Mn)", "starting_structure": "a guess, made by putting other elements into another crystal's structure, and relaxing or resizing it with learned potentials"}, "values": {"conductivity_W_per_m_K": 9.4, "conductivity_by_axis_W_per_m_K": {"a": 8.6, "b": 8.6, "c": 11}, "isotopically_pure_conductivity_W_per_m_K": 9.4, "conductivity_in_100_nm_grains_W_per_m_K": 4.9, "conductivity_by_axis_within_one_100_nm_grain_W_per_m_K": {"a": 4.7, "b": 4.7, "c": 5.2}, "frequency_below_which_heat_is_carried_in_100_nm_grains_cm-1": {"50%": 86, "90%": 324}, "percent_of_heat_by_the_lowest_three_branches_in_100_nm_grains": 59, "lattice_thermal_diffusivity_mm2_per_s": 4.0, "isochoric_heat_capacity_MJ_per_m3_K": 2.36, "heat_carriers": {"median_free_path_nm": 120, "median_speed_km_per_s": 4.3, "median_lifetime_ps": 19, "percent_of_heat_capacity_that_carries_half_the_heat": 0.37}, "frequency_below_which_heat_is_carried_cm-1": {"50%": 78, "90%": 210}, "percent_of_heat_by_frequency_cm-1": {"0 to 50": 33, "50 to 100": 45, "100 to 150": 7, "150 to 200": 4, "200 to 250": 3, "250 to 300": 2, "300 to 350": 1, "over 350": 4}, "percent_of_heat_by_branch": {"1": 30, "2": 26, "3": 22, "4": 3, "5": 1, "6": 0, "7 to 144": 17}, "modes_that_carry_the_most_heat": [{"branch": 3, "at": "q = (1/5, 0, 0)", "equivalent_wavevectors": 6, "frequency_cm-1": 78, "speed_km_per_s": 7.8, "lifetime_ps": 19, "percent_of_heat": 6.5}, {"branch": 1, "at": "q = (1/5, 0, 0)", "equivalent_wavevectors": 6, "frequency_cm-1": 43, "speed_km_per_s": 4.6, "lifetime_ps": 53, "percent_of_heat": 6.3}, {"branch": 3, "at": "q = (0, 0, 1/3)", "equivalent_wavevectors": 2, "frequency_cm-1": 40, "speed_km_per_s": 7.5, "lifetime_ps": 94, "percent_of_heat": 5.4}, {"branch": 3, "at": "q = (1/5, 0, 1/3)", "equivalent_wavevectors": 6, "frequency_cm-1": 85, "speed_km_per_s": 7.4, "lifetime_ps": 17, "percent_of_heat": 4.3}, {"branch": 2, "at": "q = (0, 0, 1/3)", "equivalent_wavevectors": 2, "frequency_cm-1": 26, "speed_km_per_s": 4.9, "lifetime_ps": 180, "percent_of_heat": 4.3}, {"branch": 1, "at": "q = (0, 0, 1/3)", "equivalent_wavevectors": 2, "frequency_cm-1": 26, "speed_km_per_s": 4.9, "lifetime_ps": 180, "percent_of_heat": 4.3}, {"branch": 2, "at": "q = (1/5, 0, 0)", "equivalent_wavevectors": 6, "frequency_cm-1": 45, "speed_km_per_s": 4.8, "lifetime_ps": 28, "percent_of_heat": 3.6}, {"branch": 3, "at": "q = (0, 1/5, 1/3)", "equivalent_wavevectors": 6, "frequency_cm-1": 86, "speed_km_per_s": 6.6, "lifetime_ps": 18, "percent_of_heat": 3.5}], "heat_capacity_weighted_anharmonic_linewidth_percent_of_frequency": 0.88, "cubic_forces_at_classical_thermal_displacements_percent_of_harmonic": 10, "four_phonon_percent_of_heat_carrying_phonons_scattering": 4, "tunnelling_percent_of_conductivity": 6}, "ground_state": {"method": "r²SCAN+U", "program": "dft", "energy_above_hull_meV_per_atom": 0, "magnetic_order": "antiferromagnetic", "kind_of_order_is_decided_in_this_method": false}, "notes_on_the_results": {"notes": ["The forces are those of the antiferromagnetic state that was calculated, at 0 K. Its spins then have less symmetry than the crystal, so the fit averages the force constants over their domains, and misses the harmonic forces by 0.6%. Heat that the spins carry is left out, and so is their scattering of phonons. That scattering would lower the lattice's part, above all where the spins are disordered. In our test at 300 K, MnF₂, MnO and MnTe, and NiO and Fe₂O₃ with a U, came out at 0.7 to 1.4 times their measured conductivities, but Cr₂O₃ at 3.4 times.", "The conductivity would be 4% higher without four-phonon scattering, and unchanged in the relaxation-time approximation.", "Our own correction for the longest sound waves, which phono3py's mesh samples poorly, gives 16% of the conductivity.", "The grains' walls are taken to scatter every phonon. The conductivity in grains includes 0.59 W/(m K) of tunnelling, which was calculated again with the walls' scattering added to the modes' widths. The values by axis within one grain include tunnelling.", "Tunnelling isn't calculated again for the mean values without four-phonon scattering and with one isotope of each element, but is held at 0.60 W/(m K).", "By the fitted force constants, the lowest optical mode at Γ is 101 cm⁻¹, with 82% of its kinetic energy on Mn; and the lowest mode of the waves that double the cell, at q = (1/2, 0, 1/2), is 88 cm⁻¹, with 52% of its kinetic energy on Mn and 30% on O. A mode can be low because its atoms are heavy, so these shares needn't show which atom is held most loosely.", "A separate calculation of its harmonic spectrum, by frozen waves, found no imaginary mode at its own wavevectors.", "The remaining notes are on the crystal's structure and ground state.", "The magnetic order is undecided, since the lowest states are too close to rank with confidence.", "The gap depends on the order: in r²SCAN+U and on the same k-points, another state, with a net moment of 5.0 μB per formula unit, has a gap that is 0.14 eV narrower."]}, "run_times": {"this_property": ["Drawing of randomly displaced supercells: 5 s on 4 vCPUs (AMD EPYC).", "r²SCAN+U single point, 52 runs (spin-polarised): from 25 s (144 atoms, 2 k-points) to 2.7 min (240 atoms, 4 k-points) on 16 vCPUs, summing to 60 min.", "PBEsol+U single point, 2 runs (48 atoms, spin-polarised): 16 s (3×3×3 k-mesh) and 3.3 min (96 k-points) on 16 vCPUs.", "PBEsol+U relaxation (48 atoms, 3×3×3 k-mesh, spin-polarised, 5 steps): 62 s on 16 vCPUs (Intel Xeon).", "PBEsol+U single point with band energies, 3 runs (48 atoms, 96 k-points, spin-polarised): from 65 s (bands at 30 k-points) to 3.2 min (bands at 119 k-points) on 16 vCPUs, summing to 5.5 min.", "PBEsol+U DFPT permittivity and Born charges with their ground state (48 atoms, 24 k-points, further k-points of its own for the field's response, spin-polarised): 3.8 min on 16 vCPUs (Intel Xeon).", "phono3py and FourPhonon, phonon Boltzmann transport with three-phonon scattering and randomly sampled four-phonon processes, after a fit of force constants to given forces (48 atoms, 225 three-phonon q-points): 20 min on 16 vCPUs (AMD EPYC).", "Together these used 25 vCPU-hours."]}}